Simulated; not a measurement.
{"property": "core-level binding energies and their shifts (XPS)", "surface": "bare Cu(111)", "species": "AlF3 (aluminium trifluoride), adsorbed whole. Its Al is bonded to 1 Cu of the surface; 2 of its F are each bonded to 1 Cu of the surface.", "structure_from": "r²SCAN+rVV10 in our DFT code relaxed it, after a search with a learned potential. It's the lowest structure found in which the adsorbate stays whole, and its reactions, which may lead lower, weren't searched for. In that functional it lies at -1.21 eV from the clean slab and the free adsorbate.", "series": ["Core levels after adsorption of compounds of Al on bare Cu(111), changing the ligands", "Core levels after adsorption of the compounds MF3 on bare Cu(111), changing the central atom M", "Core levels after adsorption of AlF3 on the metals, nitrides and oxides that meet in selective deposition, changing the surface"], "slab": "The slab was cut from the bulk crystal, with 4 atomic layers. The lowest 2 are held at the bulk's places. Here its cell has 64 Cu, Al and 3 F in all, on 0.88 nm², which makes 1.14 of the added species per nm².", "definition": "A binding energy is the energy that takes one electron out of that atom's core shell, with the other electrons relaxed and the nuclei held, as in the main line of an X-ray photoelectron spectrum (XPS). It counts from the Fermi level. For a shift from a gas, the clean face's work function is added. A shift is this line less the other, so that a positive one is a higher binding energy. Its initial-state part is the change in the depth of the shell's Kohn–Sham level without a hole, and its final-state part is the rest, which is negative where the hole is better screened. Satellites, multiplets and vibrations are left out.", "method": "Plane-wave PAW DFT in VASP 6.6.1, in r²SCAN, RPBE and PBEsol, all on that one structure, with a cutoff of 450 eV, real-space projectors, Gaussian smearing of 0.15 eV, a shifted 4×4 mesh, and the Coulomb kernel cut off across the vacuum. The PAW files are Cu, Al_GW and F. Each energy is the difference of two self-consistent total energies, with and without the hole (ΔSCF). The hole is spherical and has no spin, and the rest of the core is frozen. The runs have no spin. The electron goes to the Fermi level. Our own classical correction, for a charge and its mirror image with the calculated dipole, takes out the repulsion of the hole's periodic images. Charges are Bader's, from critic2, and count the hole's own. They're only a rough guide to a shift, since a hole makes its atom's basin swell, and the border between two atoms of one element moves easily. So a species' gain of Bader electrons overstates what the hole draws from the slab, most of all where its atom is bonded to the surface. A bond here is a distance within about 0.4 Å of the sum of two covalent radii.", "scale": "The calculation gives only differences, so each functional is made to match one measured line of each element, which no shift depends on: Al 2p3/2 at 72.7 eV from the Fermi level in aluminium (as given by Preobrajenski et al., 2021); F 1s at 694.31 eV in HF gas (as given by Beach, 1985); Cu 2p3/2 at 932.7 eV from the Fermi level in copper (as given by the X-Ray Data Booklet).", "known_errors": "Our lab check was on faces of metals, clean and with atoms or small molecules. r²SCAN missed 19 measured shifts of the substrate's own top atoms by 0.07 eV on average, or 20% of their mean size (RPBE by 0.06 eV and PBEsol by 0.06 eV), and by 0.1 at most, and had the right sign in 15 of the 15 of 0.2 eV or more. It missed 34 binding energies by 0.20 eV on average, or 0.05% (RPBE by 0.26 eV and PBEsol by 0.27 eV), and by 0.7 at most. In a change of those from one species or surface to another it missed by 0.29 eV, or 23% of the changes' mean size. That met our own marks. It had no case like this one, with such a species on this sort of substrate, so these values' errors may be larger. The scale of Al is set in a metallic crystal, and carries over to other materials less well. On such scales r²SCAN's binding energies of gases were off from measurements by -0.1 to +0.1 eV for Sn, -1.2 to -0.3 eV for Ti, -1.1 to -0.3 eV for Cr, +0.3 to +0.4 eV for Fe and +0.2 to +0.9 eV for Co (at most 0.3%), and no other element was tested. A distance between such a line and another element's has that error too, and shifts between like compounds should be surer. On the molecules by which we chose the PAW files, r²SCAN's shifts differed on average from those of all-electron PySCF, whose whole core relaxes, by 0.15 eV for Al (6%; 6 molecules; 0.09 eV in the final-state part alone), 0.03 eV for F (3%; 8 molecules; 0.01 eV in the final-state part alone) and 0.09 eV for Cu (16%; 3 molecules; 0.10 eV in the final-state part alone). In tests on Al, Cu or Ru, a line moved by 0.02 eV on average and 0.07 at most with the holes twice as far apart, at the same coverage (6 holes, in PBEsol); by 0.01 eV on average and 0.02 at most with a finer k-mesh (6 holes, in PBEsol); by 0.04 eV on average and 0.14 at most with a cutoff of 600 eV and exact projectors (6 holes, in r²SCAN). At the top of a tall species the holes' distance moved one by 0.11 eV. No thicker slab of a metal was tested. No shift of a surface species from a free molecule was checked against measurements, and such a one also has the error of the face's vacuum level. The lines are for this coverage, and include the field of the species in the other cells. In three PBEsol tests outside metals, a quarter of the coverage moved a line by 0.14 to 0.37 eV, or 14 to 27% of the species' change to the vacuum level. A line also depends on its structure: bonds 0.02 Å shorter moved one molecule's Hf 4f by 0.22 eV.", "substrate": {"about": "Its own lines are of a hole in a supercell of 64 atoms of the bulk crystal, at the slab's calculated lattice. The scales' crystals have lattices of their own, so even a pure metal's line can differ a little from the one that sets its scale.", "binding_energy_eV": {"Cu 2p3/2": {"r²SCAN": 932.8, "RPBE": 932.81, "PBEsol": 932.81}}, "clean_face's_work_function_eV": {"r²SCAN": 4.85, "RPBE": 4.61, "PBEsol": 4.92}, "work_function_with_the_species_in_r²SCAN_eV": 5.78}, "lines": [{"line": "Al 2p3/2", "atom": "Al1", "which_is": "Al in AlF3, bonded to 3 F, and to Cu of the surface", "atoms_like_it_with_itself": 1, "bond_lengths_ang": {"F": [1.65, 1.69, 1.69], "surface Cu": [2.52]}, "height_over_the_clean_face's_outermost_heavy_atom_ang": 2.2, "binding_energy_eV": {"r²SCAN": 73.44, "RPBE": 73.46, "PBEsol": 73.32}, "shifts": [{"from": "free AlF3's Al bonded to 3 F", "eV": {"r²SCAN": -5.26, "RPBE": -5.28, "PBEsol": -5.13}, "initial-state_part_in_r²SCAN_eV": -1.43, "final-state_part_in_r²SCAN_eV": -3.83}], "in_r²SCAN": {"bader_charge_without_and_with_the_hole_e": [2.41, 2.21], "species'_gain_of_bader_electrons_with_the_hole": 1.1, "correction_for_the_hole's_images_already_included_eV": -0.04}}, {"line": "F 1s", "atom": "F2", "which_is": "F in AlF3, bonded to Al, and to Cu of the surface", "atoms_like_it_with_itself": 2, "bond_lengths_ang": {"Al": [1.69], "surface Cu": [2.28]}, "height_over_the_clean_face's_outermost_heavy_atom_ang": 2.3, "binding_energy_eV": {"r²SCAN": 684.23, "RPBE": 684.19, "PBEsol": 684.2}, "shifts": [{"from": "free AlF3's F bonded to Al", "eV": {"r²SCAN": -4.05, "RPBE": -4.17, "PBEsol": -4.03}, "initial-state_part_in_r²SCAN_eV": -0.67, "final-state_part_in_r²SCAN_eV": -3.38}], "in_r²SCAN": {"bader_charge_without_and_with_the_hole_e": [-0.85, -0.07], "species'_gain_of_bader_electrons_with_the_hole": 0.45, "correction_for_the_hole's_images_already_included_eV": -0.06}}, {"line": "F 1s", "atom": "F3", "which_is": "F in AlF3, bonded to Al", "atoms_like_it_with_itself": 1, "bond_lengths_ang": {"Al": [1.65]}, "height_over_the_clean_face's_outermost_heavy_atom_ang": 3.2, "binding_energy_eV": {"r²SCAN": 684.22, "RPBE": 684.22, "PBEsol": 684.19}, "shifts": [{"from": "free AlF3's F bonded to Al", "eV": {"r²SCAN": -4.07, "RPBE": -4.15, "PBEsol": -4.04}, "initial-state_part_in_r²SCAN_eV": -1.48, "final-state_part_in_r²SCAN_eV": -2.59}], "in_r²SCAN": {"bader_charge_without_and_with_the_hole_e": [-0.85, -0.04], "species'_gain_of_bader_electrons_with_the_hole": 0.47, "correction_for_the_hole's_images_already_included_eV": -0.19}}, {"line": "Cu 2p3/2", "atom": "Cu4", "which_is": "surface Cu bonded to 9 Cu, and to F of the species", "atoms_like_it_with_itself": 2, "bond_lengths_ang": {"Cu": "2.51 to 2.56", "species F": [2.28]}, "height_over_the_clean_face's_outermost_heavy_atom_ang": 0.1, "binding_energy_eV": {"r²SCAN": 932.49, "RPBE": 932.49, "PBEsol": 932.49}, "shifts": [{"from": "the substrate's own line", "eV": {"r²SCAN": -0.31, "RPBE": -0.32, "PBEsol": -0.32}, "initial-state_part_in_r²SCAN_eV": -0.35, "final-state_part_in_r²SCAN_eV": 0.04}], "in_r²SCAN": {"bader_charge_without_and_with_the_hole_e": [0.1, 0.6], "correction_for_the_hole's_images_already_included_eV": 0.0}}, {"line": "Cu 2p3/2", "atom": "Cu5", "which_is": "surface Cu bonded to 9 Cu, and to Al of the species", "atoms_like_it_with_itself": 1, "bond_lengths_ang": {"Cu": "2.46 to 2.54", "species Al": [2.52]}, "height_over_the_clean_face's_outermost_heavy_atom_ang": -0.1, "binding_energy_eV": {"r²SCAN": 932.9, "RPBE": 932.91, "PBEsol": 932.9}, "shifts": [{"from": "the substrate's own line", "eV": {"r²SCAN": 0.1, "RPBE": 0.1, "PBEsol": 0.09}, "initial-state_part_in_r²SCAN_eV": 0.14, "final-state_part_in_r²SCAN_eV": -0.04}], "in_r²SCAN": {"bader_charge_without_and_with_the_hole_e": [-0.41, 0.03], "correction_for_the_hole's_images_already_included_eV": 0.0}}], "agreement_of_the_functionals": {"shifts_whose_sign_they_agree_on": 4, "shifts_whose_sign_they_disagree_on": 0, "other_shifts_within_0.1_eV_of_zero_in_one_or_more": 1, "their_mean_span": "0.08 eV, or 3% of the shifts' mean size"}, "clean_face's_top_atoms'_binding_energies_in_r²SCAN_eV": ["Cu bonded to 9 Cu, 0.0 Å deep: 932.48", "Cu bonded to 12 Cu, 2.0 Å deep: 932.77"], "structure": {"about": "In Å, with z along the outward normal. The atoms with lines are numbered, and the rest of the species and the slab's nearest atoms follow.", "cell_ang": [[10.07, 0.0, 0.0], [-5.035, 8.721, 0.0], [0.0, 0.0, 20.0]], "atoms": ["Al1 0.00 0.00 0.00", "F2 -1.55 0.68 0.10", "F3 1.15 0.67 0.97", "Cu4 -1.61 0.54 -2.17", "Cu5 0.92 0.53 -2.28", "F -0.17 -1.68 0.09", "Cu -0.33 -1.67 -2.18", "Cu -0.35 1.25 -4.27", "Cu 2.18 1.25 -4.27", "Cu 0.92 -0.94 -4.27", "Cu 3.42 0.53 -2.23", "Cu -2.85 1.24 -4.24", "Cu 2.17 2.70 -2.22", "Cu -2.87 2.72 -2.24", "Cu 2.18 -1.65 -2.23", "Cu -0.34 2.71 -2.23", "Cu -1.59 -0.93 -4.23", "Cu -4.14 0.52 -2.24", "Cu -2.88 -1.67 -2.25", "Cu -4.12 4.87 -2.24", "Cu 3.42 4.88 -2.24", "Cu 0.92 3.42 -4.26", "Cu 3.44 -0.93 -4.26", "Cu -1.60 3.43 -4.25", "Cu -4.11 -0.93 -4.26"]}, "run_times": ["the ground state of a slab in VASP, in PBEsol and then RPBE and then r²SCAN (68 atoms): 1,670 s on 16 vCPUs (AMD EPYC).", "a core hole of a slab in VASP, in PBEsol and then RPBE and then r²SCAN, 5 runs (68 atoms): 1,387 to 2,028 s each on 16 vCPUs (AMD EPYC)."]}